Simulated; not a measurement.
{"formula": "VPt12Sn3", "space_group": "P4/mmm", "property": "Bader charges", "method": {"name": "r²SCAN, with Bader's analysis of the density", "program": "our DFT code", "known_error": "In our tests on over 100 crystals, our DFT code's and VASP's mean charges of an element differed by 0.01 e in the median, and by about 0.3 e at most, in perchlorates, where our DFT code's match a calculation with all the electrons."}, "notes": ["Sites are numbered by element in the order of the structure's list, and are given only where an element's atoms differ by 0.05 e or more.", "A Bader charge is not an oxidation state: in a salt it's usually smaller, and in an alloy it also counts how the atoms share the space.", "Our own script averages the atoms' charges, and gives any maximum of the density on a bond between two like atoms of a non-metal or metalloid to those atoms.", "Electrons between the atoms, as in an electride, count as an atom's unless the density has a maximum there.", "The values leave out spin–orbit coupling.", "The remaining notes are on the crystal's structure and ground state.", "r²SCAN can give a metal moments that are too large, or that the real one lacks, and can choose the wrong order."], "caution": "The crystal's structure or ground state is in some doubt; see the notes after the results.", "values": {"mean_charges_e": {"V": 1.45, "Pt": -0.43, "Sn": 1.23}, "charges_of_unlike_sites_e": {"Pt1": -0.37, "Pt2": -0.43, "Pt3": -0.45, "Pt4": -0.45, "Pt5": -0.41}, "mean_basin_volumes_Å3": {"V": 9.2, "Pt": 17.1, "Sn": 13.5}}, "structure": {"cell": {"a": 3.99, "c": 16.015}, "sites": [["V", "1a", 0, 0, 0], ["Pt", "1c", 0.5, 0.5, 0], ["Pt", "1d", 0.5, 0.5, 0.5], ["Pt", "2h", 0.5, 0.5, 0.2458], ["Pt", "4i", 0, 0.5, 0.1171], ["Pt", "4i", 0, 0.5, 0.3729], ["Sn", "1b", 0, 0, 0.5], ["Sn", "2g", 0, 0, 0.2458]], "relaxed_in": "r²SCAN", "starting_structure": "a calculated one from the Alexandria database"}, "ground_state": {"method": "r²SCAN", "program": "our DFT code", "energy_above_hull_meV_per_atom": 4, "magnetic_order": "ferromagnetic", "kind_of_order_is_decided_in_this_method": false}, "notes_on_the_results": {"notes": ["The remaining notes are on the crystal's structure and ground state.", "The magnetic order is undecided, since the lowest states are too close to rank with confidence."]}, "run_times": {"this_property": ["Our DFT code, r²SCAN single point with Bader charges (16 atoms, 1,152 k-points, spin-polarised): 3.4 min on 16 vCPUs (Intel Xeon)."]}}